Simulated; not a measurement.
{"material": "amorphous Y₂O₃", "defect": "W in place of Y", "method": "These results are calculated by density functional theory, in the hybrid HSE06 unless a key names another functional. The film is modelled by 6 periodic cells, with no surface, which were chosen from 12 for a low energy and a wide gap. First the learned potential PET-MAD-S 1.6 quenched them from the melt at about 600 K/ps, with springs to keep hot anions from pairing. r²SCAN then aged each by keeping whichever of over 100 local disturbances lowered it, and r²SCAN+rVV10 relaxed it to zero stress. Plain r²SCAN then relaxed its atoms once more. Each site is a random Y atom of a cell. The film only relaxes about the defect, and isn't melted or annealed with it, so an impurity that was there during growth may be bonded otherwise. Our plane-wave PAW DFT code relaxed each charge at fixed volume and spin, first in r²SCAN (500 eV) from distorted starts and from the neighbouring charges' structures, and then in HSE06 (450 eV) from the best of those, at the k-point (¼, ¼, ¼), with Γ too for the band edges. Spin–orbit coupling and zero-point motion are left out. Charged cells have Kumagai and Oba's correction, and vertical levels that of Gake et al., both in our own code, with the film's dielectric constants from perturbation theory in r²SCAN, at Γ in one to three of its cells.", "known_error": "In our tests, mostly on vacancies, H and main-group guests in oxides and nitrides, a site's thermodynamic level in HSE06 moved by 0.05 eV in VASP at the same structures (root mean square), by 0.2 in a cell four times as large, and by 0.2 with 60% more starts, which moved a mean of six sites by 0.1. Most hardly moved, and a few by 1 eV or more. Those starts moved HSE06's vertical levels by 0.4 eV, and formation energies in both HSE06 and r²SCAN by 0.2, apart from two sites in Si₃N₄. Where we compared them, HSE06's gaps of such cells lay from about 1.5 eV under measured ones (SiO₂ and AlN) to about 1 over (Nb₂O₅), so whether a level near an edge is in a real film's gap isn't settled.", "check_against_measurements": "In HSE06, eleven vertical levels in amorphous oxides were 0.9 eV from measured absorption, photoemission and detrapping energies (root mean square), which misses our bar of 0.6, though an absorption also has the attraction that these leave out. The error in a change was 1.2 eV, against 2.1 for predicting none. HSE06's thermodynamic levels in two silicate glasses failed against redox potentials in melts: under 80% of pairs were in order, and changes were worse than predicting none. A melt compensates each charge and these cells don't, and the errors follow the defect's charge, by about 1 eV for each unit.", "definitions": "A level is the Fermi level at which two relaxed charges are equal in energy, whatever barrier lies between them. A vertical level keeps the atoms of its first charge, and has no attraction between electron and hole. Each method's edges are its own highest filled and lowest empty levels of the same cell with nothing added. They can be tail states, and they and the film's own traps can lie on the miscoordinated atoms that a fast quench leaves. U is the level at which a charge gains an electron less that at which it loses one. It is given only at sites where every carrier is on or beside the defect, and the spin on the W changes in both steps with no bond between anions made or broken, so its mean needn't be the difference of the mean levels. A carrier counts as spread if under about half of it lies in a sphere of 15 atoms' volume. So small a cell can't hold a shallow, hydrogen-like state. A state with no unpaired electron is spin-restricted. Each method has its own state of each charge, which is the lowest that it found, except that one with a spread carrier has to be 0.7 eV lower to count, and one with a carrier trapped elsewhere 0.5 eV. Charges that weren't tried can be lower, as the film itself can trap further carriers. A bond is any contact within 0.45 Å of the covalent radii's sum that no third atom bridges at over 80°. Formation energies have the Fermi level at the method's own valence edge, and exchange atoms with bcc W and hcp Y. They leave out what the glass itself gained, where undoing the defect shows a gain. If the W held all the change, its formal valence would be the charge plus 3.", "charges_tried": ["+3", "+2", "+1", "0", "−1"], "sites": 5, "further_sites_left_out_as_their_cells_began_to_crystallise_in_the_search": ["site 1 of 6"], "levels": [{"charges": "+3/+2", "above_valence_edge_in_hse06_ev": {"mean": 2.77, "standard_deviation": 0.3, "sites": 5}, "below_conduction_edge_in_hse06_ev": {"mean": 2.38, "standard_deviation": 0.26, "sites": 5}, "above_valence_edge_by_site_in_hse06_ev": [2.76, 3.24, 2.41, 2.75, 2.7], "above_valence_edge_in_r2scan_ev": {"mean": 2.12, "standard_deviation": 0.24, "sites": 5}}, {"charges": "+2/+1", "above_valence_edge_in_hse06_ev": {"mean": 3.37, "standard_deviation": 0.26, "sites": 5}, "below_conduction_edge_in_hse06_ev": {"mean": 1.79, "standard_deviation": 0.22, "sites": 5}, "above_valence_edge_by_site_in_hse06_ev": [3.46, 3.74, 3.02, 3.34, 3.27], "above_valence_edge_in_r2scan_ev": {"mean": 2.64, "standard_deviation": 0.26, "sites": 5}}, {"charges": "+1/0", "above_valence_edge_in_hse06_ev": {"mean": 3.72, "standard_deviation": 0.37, "sites": 5}, "below_conduction_edge_in_hse06_ev": {"mean": 1.44, "standard_deviation": 0.45, "sites": 5}, "above_valence_edge_by_site_in_hse06_ev": [3.86, 3.2, 4.0, 4.07, 3.48], "above_valence_edge_in_r2scan_ev": {"mean": 2.89, "standard_deviation": 0.33, "sites": 5}}, {"charges": "0/−1", "above_valence_edge_in_hse06_ev": {"mean": 4.31, "standard_deviation": 0.36, "sites": 5}, "below_conduction_edge_in_hse06_ev": {"mean": 0.85, "standard_deviation": 0.28, "sites": 5}, "above_valence_edge_by_site_in_hse06_ev": [4.22, 4.81, 4.54, 3.96, 4.0], "above_valence_edge_in_r2scan_ev": {"mean": 3.49, "standard_deviation": 0.34, "sites": 5}}, {"charges": "+2/0", "above_valence_edge_in_hse06_ev": {"mean": 3.54, "standard_deviation": 0.14, "sites": 5}, "below_conduction_edge_in_hse06_ev": {"mean": 1.61, "standard_deviation": 0.2, "sites": 5}, "above_valence_edge_by_site_in_hse06_ev": [3.66, 3.47, 3.51, 3.71, 3.37], "above_valence_edge_in_r2scan_ev": {"mean": 2.77, "standard_deviation": 0.13, "sites": 5}}, {"charges": "+1/−1", "above_valence_edge_in_hse06_ev": {"mean": 4.01, "standard_deviation": 0.19, "sites": 5}, "below_conduction_edge_in_hse06_ev": {"mean": 1.14, "standard_deviation": 0.2, "sites": 5}, "above_valence_edge_by_site_in_hse06_ev": [4.04, 4.01, 4.27, 4.01, 3.74], "above_valence_edge_in_r2scan_ev": {"mean": 3.19, "standard_deviation": 0.16, "sites": 5}}], "vertical_levels": [{"from_charge": "+3", "to_charge": "+2", "above_valence_edge_in_hse06_ev": {"mean": 4.02, "standard_deviation": 0.31, "sites": 5}, "below_conduction_edge_in_hse06_ev": {"mean": 1.14, "standard_deviation": 0.29, "sites": 5}, "above_valence_edge_by_site_in_hse06_ev": [3.91, 4.47, 3.6, 4.0, 4.1]}, {"from_charge": "+2", "to_charge": "+3", "above_valence_edge_in_hse06_ev": {"mean": 1.47, "standard_deviation": 0.21, "sites": 5}, "below_conduction_edge_in_hse06_ev": {"mean": 3.68, "standard_deviation": 0.16, "sites": 5}, "above_valence_edge_by_site_in_hse06_ev": [1.53, 1.81, 1.26, 1.41, 1.35]}, {"from_charge": "+2", "to_charge": "+1", "above_valence_edge_in_hse06_ev": {"mean": 4.63, "standard_deviation": 0.26, "sites": 5}, "below_conduction_edge_in_hse06_ev": {"mean": 0.53, "standard_deviation": 0.22, "sites": 5}, "above_valence_edge_by_site_in_hse06_ev": [4.77, 4.88, 4.24, 4.5, 4.75]}, {"from_charge": "+1", "to_charge": "+2", "above_valence_edge_in_hse06_ev": {"mean": 2.15, "standard_deviation": 0.3, "sites": 5}, "below_conduction_edge_in_hse06_ev": {"mean": 3.01, "standard_deviation": 0.26, "sites": 5}, "above_valence_edge_by_site_in_hse06_ev": [2.28, 2.57, 1.82, 2.19, 1.9]}, {"from_charge": "+1", "to_charge": "0", "above_valence_edge_in_hse06_ev": {"mean": 4.96, "standard_deviation": 0.4, "sites": 2}, "below_conduction_edge_in_hse06_ev": {"mean": 0.16, "standard_deviation": 0.36, "sites": 2}, "above_valence_edge_by_site_in_hse06_ev": [null, null, 5.24, null, 4.68], "notes_on_hse06": ["At 3 of the 5 sites there is no value, as a carrier lay away from the defect, the orbital nearest the gap wasn't the defect's, the changed state wasn't found on it, or a calculation failed. The mean leaves such sites out.", "At 1 of the 5 sites it lies within the conduction band."]}, {"from_charge": "0", "to_charge": "+1", "above_valence_edge_in_hse06_ev": {"mean": 2.57, "standard_deviation": 0.2, "sites": 5}, "below_conduction_edge_in_hse06_ev": {"mean": 2.59, "standard_deviation": 0.22, "sites": 5}, "above_valence_edge_by_site_in_hse06_ev": [2.37, 2.83, 2.51, 2.72, 2.41]}, {"from_charge": "0", "to_charge": "−1", "above_valence_edge_in_hse06_ev": {"mean": 5.27, "standard_deviation": 0.3, "sites": 3}, "below_conduction_edge_in_hse06_ev": {"mean": -0.06, "standard_deviation": 0.22, "sites": 3}, "above_valence_edge_by_site_in_hse06_ev": [5.17, 5.6, null, null, 5.02], "notes_on_hse06": ["At 1 of the 5 sites it lies within the conduction band.", "At 2 of the 5 sites there is no value, as a carrier lay away from the defect, the orbital nearest the gap wasn't the defect's, the changed state wasn't found on it, or a calculation failed. The mean leaves such sites out."]}, {"from_charge": "−1", "to_charge": "0", "above_valence_edge_in_hse06_ev": {"mean": 3.25, "standard_deviation": 0.37, "sites": 5}, "below_conduction_edge_in_hse06_ev": {"mean": 1.91, "standard_deviation": 0.28, "sites": 5}, "above_valence_edge_by_site_in_hse06_ev": [3.21, 3.71, 3.51, 2.83, 2.97]}], "u_by_charge_in_hse06_ev": {"+2": {"mean": 0.6, "standard_deviation": 0.07, "sites": 5}, "+1": {"mean": 0.35, "standard_deviation": 0.58, "sites": 5}, "0": {"mean": 0.59, "standard_deviation": 0.63, "sites": 5}}, "states_in_hse06": [{"charge": "+3", "sites_where_it_is_the_lowest_of_the_charges_tried_somewhere_in_the_gap": 5, "sites_by_unpaired_electrons": {"0": 5}, "bonds_of_the_added_W": {"O": {"mean_number": 5.4, "mean_length_angstrom": 1.9}}, "formation_energy_in_r2scan_ev": {"mean": -1.01, "standard_deviation": 0.44, "sites": 5}}, {"charge": "+2", "sites_by_where_its_carriers_lie": {"on or beside the defect": 5}, "sites_where_it_is_the_lowest_of_the_charges_tried_somewhere_in_the_gap": 5, "sites_by_unpaired_electrons": {"1": 5}, "sites_by_element_with_most_spin": {"W": 5}, "spin_on_the_added_W_where_the_state_has_unpaired_electrons": {"mean": 0.74, "standard_deviation": 0.02, "sites": 5}, "bonds_of_the_added_W": {"O": {"mean_number": 5.6, "mean_length_angstrom": 1.99}}, "formation_energy_in_r2scan_ev": {"mean": 1.11, "standard_deviation": 0.38, "sites": 5}}, {"charge": "+1", "sites_by_where_its_carriers_lie": {"on or beside the defect": 5}, "sites_where_it_is_the_lowest_of_the_charges_tried_somewhere_in_the_gap": 4, "sites_by_unpaired_electrons": {"2": 5}, "sites_by_element_with_most_spin": {"W": 5}, "spin_on_the_added_W_where_the_state_has_unpaired_electrons": {"mean": 1.42, "standard_deviation": 0.08, "sites": 5}, "bonds_of_the_added_W": {"O": {"mean_number": 5.6, "mean_length_angstrom": 2.06}}, "formation_energy_in_r2scan_ev": {"mean": 3.75, "standard_deviation": 0.46, "sites": 5}}, {"charge": "0", "sites_by_where_its_carriers_lie": {"on or beside the defect": 5}, "sites_where_it_is_the_lowest_of_the_charges_tried_somewhere_in_the_gap": 4, "sites_by_unpaired_electrons": {"3": 3, "1": 2}, "sites_by_element_with_most_spin": {"W": 5}, "spin_on_the_added_W_where_the_state_has_unpaired_electrons": {"mean": 1.59, "standard_deviation": 0.78, "sites": 5}, "bonds_of_the_added_W": {"O": {"mean_number": 5.0, "mean_length_angstrom": 2.07}}, "formation_energy_in_r2scan_ev": {"mean": 6.64, "standard_deviation": 0.46, "sites": 5}}, {"charge": "−1", "sites_by_where_its_carriers_lie": {"on or beside the defect": 5}, "sites_where_it_is_the_lowest_of_the_charges_tried_somewhere_in_the_gap": 5, "sites_by_unpaired_electrons": {"2": 4, "0": 1}, "sites_by_element_with_most_spin": {"W": 4}, "spin_on_the_added_W_where_the_state_has_unpaired_electrons": {"mean": 1.54, "standard_deviation": 0.12, "sites": 4}, "bonds_of_the_added_W": {"O": {"mean_number": 4.6, "mean_length_angstrom": 2.08}, "Y": {"mean_number": 0.4, "mean_length_angstrom": 3.68}}, "formation_energy_in_r2scan_ev": {"mean": 10.13, "standard_deviation": 0.35, "sites": 5}}], "film": {"cells": 6, "atoms_in_a_cell": {"O": 63, "Y": 42}, "atoms_of_all_its_cells_by_number_of_bonds_in_r2scan": {"O": {"3": 35, "4": 296, "5": 45, "6": 2}, "Y": {"5": 39, "6": 160, "7": 53}}, "density_in_r2scan_rvv10_g_per_cm3": 5.09, "static_dielectric_constant_in_r2scan": 17.94, "electronic_dielectric_constant_in_r2scan": 3.91, "gap_in_hse06_ev": 5.2, "gap_in_r2scan_ev": 4.19, "cells_found_to_trap_one_hole_stably_with_nothing_added_in_hse06": "6 of 6", "level_of_that_hole_above_valence_edge_in_hse06_ev": {"mean": 0.88, "standard_deviation": 0.12, "sites": 6}, "cells_found_to_trap_one_electron_stably_with_nothing_added_in_hse06": "6 of 6", "level_of_that_electron_above_valence_edge_in_hse06_ev": {"mean": 4.74, "standard_deviation": 0.13, "sites": 6}}, "run_times": ["a batch of r²SCAN relaxations in our DFT code, 200 runs (105 atoms): 16 to 992 s each on 16 vCPUs (AMD EPYC, Intel Xeon).", "a batch of r²SCAN single points in our DFT code, 6 runs (105 atoms): 10 to 14 s each on 16 vCPUs (AMD EPYC).", "a batch of HSE06 relaxations in our DFT code, 55 runs (105 atoms): 92 to 1,781 s each on 16 vCPUs (AMD EPYC, Intel Xeon).", "a batch of HSE06 single points in our DFT code, 12 runs (105 atoms): 34 to 2,545 s each on 16 vCPUs (AMD EPYC)."]}